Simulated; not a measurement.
{"formula": "Tl2CdGeBr6", "space_group": "R3", "property": "relaxed structure and formation energy", "method": {"name": "r²SCAN+rVV10", "program": "our DFT code"}, "notes": ["A learned potential took the relaxation's first steps, and DFT finished it. No distortion of lower symmetry was looked for, except any that an order of spins or orbitals brings, so the crystal may be unstable against one.", "The values with spin–orbit coupling rest on a further run, with no atom moved. All the others leave it out. In our tests on six compounds, our DFT code and VASP differed by 0.01 eV per atom on average in the coupling's effect on the formation energy.", "The hull is built from a list of measured and predicted phases of these elements, in the same method. Most of those were relaxed by a learned potential and then loosely by DFT, which in a few left the potential's cell as it was.", "Without spin–orbit coupling, which lowers free atoms of Tl, Pb, Bi and Po, the cohesive energy is too high.", "A label such as Tl1 counts that element's sites, in the structure's order.", "Our list of phases has no other structure of this formula, so none was compared.", "Without spin–orbit coupling, the gap in r²SCAN+rVV10 of a halide of Tl or Pb is typically about 10% too narrow."], "values": {"formation_energy_eV_per_atom": -0.839, "energy_above_hull_meV_per_atom": 53, "cohesive_energy_eV_per_atom": 2.74, "band_gap_eV": 1.93, "gap_is_direct": false, "least_direct_gap_eV": 2.52, "density_g_per_cm3": 5.7, "volume_Å3_per_atom": 31.28, "magnetic_order": "none", "formation_energy_with_spin_orbit_eV_per_atom": -0.799, "band_gap_with_spin_orbit_eV": 1.91, "least_direct_gap_with_spin_orbit_eV": 2.48, "dimensions_of_bonding": 3, "is_polar": true, "nearest_neighbours_Å": {"Cd–Br": 2.73, "Ge–Br": 2.74, "Tl–Br": 3.29}, "neighbours": {"Tl1": "6 Br (3 at 3.30 and 3 at 3.55 Å) [3 more Br at 4.09 Å]", "Tl2": "6 Br (3 at 3.29 and 3 at 3.57 Å) [3 more Br at 4.06 Å]", "Cd": "6 Br (3 at 2.73 and 3 at 2.77 Å) [CdBr₆ octahedron, angles 87 to 94°]", "Ge": "6 Br (3 at 2.74 and 3 at 2.78 Å) [GeBr₆ octahedron, angles 87 to 94°]", "Br1": "1 Cd at 2.73 Å, 1 Ge at 2.78 Å (Cd–Br–Ge 156°) and 2 Tl at 3.29 and 3.55 Å", "Br2": "1 Ge at 2.74 Å, 1 Cd at 2.77 Å (Ge–Br–Cd 156°) and 2 Tl at 3.30 and 3.57 Å"}, "lowest_mixture_of_other_formulas": [{"formula": "TlCdBr3", "space_group": "Pnma", "share_of_atoms": 0.5, "formation_energy_eV_per_atom": -1.033, "structure_is_from": "the Materials Project"}, {"formula": "TlGeBr3", "space_group": "P2_12_12_1", "share_of_atoms": 0.5, "formation_energy_eV_per_atom": -0.75, "structure_is_by_analogy": true}], "energy_above_that_mixture_meV_per_atom": 53}, "structure": {"cell": {"a": 7.702, "c": 18.269}, "sites": [["Tl", "3a", 0, 0, 0], ["Tl", "3a", 0, 0, 0.4978], ["Cd", "3a", 0, 0, 0.7359], ["Ge", "3a", 0, 0, 0.236], ["Br", "9b", 0.0938, 0.3364, 0.8156], ["Br", "9b", 0.095, 0.7573, 0.3157]], "relaxed_in": "r²SCAN+rVV10", "before_relaxation": {"source": "a calculated one from the Alexandria database", "space_group": "R3", "cell": {"a": 7.784, "c": 19.228}, "sites": [["Tl", "3a", 0, 0, 0], ["Tl", "3a", 0, 0, 0.4965], ["Cd", "3a", 0, 0, 0.7238], ["Ge", "3a", 0, 0, 0.2243], ["Br", "9b", 0.0947, 0.34, 0.7977], ["Br", "9b", 0.0979, 0.7596, 0.2986]]}}, "notes_on_the_results": {"notes": ["Through its 6 Br, Tl1 shares a face with 1 Ge, edges with 3 Cd, and corners with 6 Tl (Tl–Br–Tl 103 to 104°) and 3 Ge. Through its 6 Br, Tl2 shares a face with 1 Cd, edges with 3 Ge, and corners with 6 Tl (Tl–Br–Tl 103 to 104°) and 3 Cd. Through its 6 Br, Cd shares a face with 1 Tl, edges with 3 Tl, and corners with 3 Tl and 6 Ge. Through its 6 Br, Ge shares a face with 1 Tl, edges with 3 Tl, and corners with 3 Tl and 6 Cd.", "The formation energy is relative to hcp Tl, hcp Cd, diamond Ge and solid Br₂.", "No moments survive from a start with parallel spins.", "The band gap is indirect, from the zone-boundary point k = (0, 0.5, 1) to the zone-boundary point k = (0.5, 0, 0.5). The least direct gap lies at a point near k = (0.55, −0.07, 0.38). Here k is in the reciprocal axes of the conventional cell."], "on_the_method": {"known_error": "On compounds with a large volume per atom in our tests, it missed measured formation enthalpies by 0.06 eV per atom and volumes by 1.7% on average. Its competing phases and elements may have used any of our builds. Put on one zero, their energies agreed within 0.13 meV per atom in nine of ten, but about one magnetic run in fifty ended in another state."}}, "run_times": {"relaxation_and_ground_state": ["The learned potential PET-MAD, first guess at the structure, which DFT may not use (10 atoms): 11 s on 4 vCPUs (AMD EPYC).", "Our DFT code, r²SCAN+rVV10 single point, 2 runs (10 atoms, 3×3×3 k-mesh): 13 s and 22 s (spin-polarised) on 4 vCPUs (Intel Xeon).", "Our DFT code, r²SCAN+rVV10 relaxation (10 atoms, 3×3×3 k-mesh, 8 steps): 28 s on 4 vCPUs (Intel Xeon).", "Our DFT code, r²SCAN+rVV10 relaxation (10 atoms, 5×5×5 k-mesh, 2 steps): 11 s on 16 vCPUs (Intel Xeon).", "Our DFT code, r²SCAN+rVV10 single point with band energies, 2 runs (10 atoms, 3×3×3 k-mesh): 8 s (bands at 48 k-points) and 10 s (bands at 45 k-points) on 16 vCPUs (Intel Xeon).", "Our DFT code, r²SCAN+rVV10 single point with band energies (10 atoms, 3×3×3 k-mesh, bands at 15 k-points): 15 s on 4 vCPUs (Intel Xeon).", "Our DFT code, r²SCAN+rVV10+SOC single point with band energies (10 atoms, 3×3×3 k-mesh, bands at 10 k-points): 7 s on 16 vCPUs (AMD EPYC).", "Together these used 16 vCPU-minutes."]}}